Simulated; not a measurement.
{"formula": "NaCu3Te2", "space_group": "R-3m", "property": "Seebeck coefficient against doping and temperature", "of": {"carriers": "holes"}, "method": {"name": "Boltzmann equation at a constant relaxation time, on r²SCAN's bands with spin–orbit coupling", "program": "The DFT code and BoltzTraP2 26.3.1", "known_error": "In our tests on 18 doped crystals with gaps under 1 eV in r²SCAN, it missed 76 measured coefficients by 24 μV/K in the median, and nine in ten by under 100."}, "notes": ["BoltzTraP2 interpolated the bands from 132 k-points that symmetry leaves distinct, and misses further points near the edges by about 1 meV.", "The undoped values hang on the gap, and the coefficient above all on the assumption that electrons and holes have the same relaxation time. At 300 K they hold only for a perfect crystal, since a real one's defects can outnumber so few carriers.", "Each mass is that of one parabolic band with as many holes and the same conductivity or Seebeck coefficient. Those are of the holes alone, and count the undoped crystal's own among them.", "The values without an axis are for grains of all orientations side by side.", "While one sign of carrier conducts, the coefficient depends on how the relaxation time changes with energy, and not on its length. The second set of values has scattering in proportion to the density of states, which in doped crystals missed measurements by more, nearly always falling short, and sometimes had the wrong sign.", "Doping only moves the Fermi level in the static crystal's bands, which is crude at 10²¹ per cm³. Phonon drag and polarons are left out, and whether the crystal can be so doped or so heated isn't calculated.", "The remaining notes are on the crystal's structure and ground state.", "r²SCAN puts Cu's and Ag's filled d levels too high, so such a compound's gap is typically 0.6 to 1.1 eV too narrow, and can close.", "With spin–orbit coupling a gap in r²SCAN is usually too narrow, so it needn't be nearer the real one than the gap without."], "caution": "Some of these results are doubtful; see the notes after them.", "values": {"net_doping_per_cm3": [1e+18, 1e+19, 1e+20, 1e+21], "seebeck_coefficient_microvolt_per_K": {"300 K": [399, 213, 80, 57], "600 K": [336, 333, 172, 112], "900 K": [-152, 269, 262, 161]}, "seebeck_coefficient_with_scattering_by_density_of_states_microvolt_per_K": {"300 K": [318, 134, 8, 10], "600 K": [-220, 210, 65, 14], "900 K": [-249, -191, 100, 34]}, "seebeck_coefficient_by_axis_microvolt_per_K": {"a": {"300 K": [398, 212, 80, 57], "600 K": [393, 333, 171, 112], "900 K": [-54, 323, 262, 161]}, "c": {"300 K": [412, 223, 78, 67], "600 K": [-250, 332, 203, 122], "900 K": [-382, -219, 271, 159]}}, "conductivity_over_relaxation_time_1e18_per_ohm_m_s": {"300 K": [0.077, 0.71, 4.4, 19], "600 K": [0.057, 0.43, 3.4, 19], "900 K": [0.34, 0.39, 2.8, 20]}, "conductivity_over_relaxation_time_by_axis_1e18_per_ohm_m_s": {"a": {"300 K": [0.11, 1.0, 6.4, 27], "600 K": [0.078, 0.63, 4.9, 28], "900 K": [0.36, 0.53, 4.0, 29]}, "c": {"300 K": [0.0065, 0.062, 0.4, 3.1], "600 K": [0.015, 0.043, 0.35, 3.0], "900 K": [0.3, 0.12, 0.33, 2.9]}}, "undoped_seebeck_coefficient_microvolt_per_K": {"300 K": -342, "600 K": -237, "900 K": -204}, "undoped_seebeck_coefficient_with_scattering_by_density_of_states_microvolt_per_K": {"300 K": -666, "600 K": -349, "900 K": -239}, "undoped_seebeck_coefficient_by_axis_microvolt_per_K": {"a": {"300 K": -203, "600 K": -151, "900 K": -123}, "c": {"300 K": -742, "600 K": -437, "900 K": -376}}, "undoped_conductivity_over_relaxation_time_1e18_per_ohm_m_s": {"300 K": 0.00038, "600 K": 0.054, "900 K": 0.38}, "undoped_conductivity_over_relaxation_time_by_axis_1e18_per_ohm_m_s": {"a": {"300 K": 0.00042, "600 K": 0.057, "900 K": 0.38}, "c": {"300 K": 0.00029, "600 K": 0.049, "900 K": 0.37}}, "undoped_carriers_of_each_sign_per_cm3": {"300 K": 1200000000000000.0, "600 K": 2.3e+17, "900 K": 2.3e+18}, "fermi_level_below_the_valence_band_top_eV": {"300 K": [-0.06, 0.01, 0.11, 0.3], "600 K": [-0.19, -0.07, 0.07, 0.28], "900 K": [-0.28, -0.18, 0.0, 0.25]}, "conductivity_mass_in_electron_masses": {"300 K": [0.37, 0.4, 0.64, 1.5], "600 K": [0.63, 0.65, 0.83, 1.4], "900 K": [0.91, 0.92, 1.0, 1.4]}, "seebeck_mass_in_electron_masses": {"300 K": [0.48, 0.5, 0.6, 1.9], "600 K": [0.66, 0.68, 0.81, 2.1], "900 K": [1.0, 1.0, 1.2, 2.3]}, "highest_power_factor_over_relaxation_time_1e10_W_per_m_K2_s": {"300 K": 6.2, "600 K": 25, "900 K": 52}, "doping_at_that_power_factor_per_cm3": {"300 K": 1e+21, "600 K": 1e+21, "900 K": 1e+21}, "seebeck_coefficient_at_that_power_factor_microvolt_per_K": {"300 K": 57, "600 K": 112, "900 K": 161}, "with_a_coefficient_of_at_least_100_microvolt_per_K": {"highest_power_factor_over_relaxation_time_1e10_W_per_m_K2_s": {"300 K": 3.5}, "doping_at_that_power_factor_per_cm3": {"300 K": 3e+19}, "seebeck_coefficient_at_that_power_factor_microvolt_per_K": {"300 K": 148}}, "gap_of_these_bands_eV": 0.4}, "structure": {"cell": {"a": 4.246, "c": 23.777}, "sites": [["Na", "3a", 0, 0, 0], ["Cu", "3b", 0, 0, 0.5], ["Cu", "6c", 0, 0, 0.1338], ["Te", "6c", 0, 0, 0.2458]], "relaxed_in": "r²SCAN", "starting_structure": "a calculated one from the Materials Project"}, "ground_state": {"method": "r²SCAN", "program": "dft", "energy_above_hull_meV_per_atom": 59, "magnetic_order": "none"}, "notes_on_the_results": {"notes": ["The undoped crystal's own electrons and holes change the coefficient by 10 μV/K or more up to 10¹⁸ per cm³ at 600 K and up to 10¹⁹ at 900 K, and the second set's often at heavier doping and lower temperature too. Those values, of which some even have their sign reversed, hang on the gap, and on giving electrons and holes the same relaxation time. r²SCAN usually makes a gap too narrow. HSE06 gives these bands a gap of 0.79 eV.", "The bands have a gap of 0.40 eV, against a gap of 0.62 eV without spin–orbit coupling.", "Within 0.3 eV of their top, the valence bands have maxima at Γ (one valley) and at the zone-boundary point k = (0, 0, 1.5) (one valley, 0.22 eV lower). Here k is in the reciprocal axes of the conventional cell. Valleys with a barrier of under 15 meV between them count as one.", "The highest power factor is sought among the dopings of 10¹⁷ to 10²¹ per cm³ that give the coefficient the carriers' own sign, and leave the Fermi level within 0.5 eV of the gap. At 300, 600 and 900 K it is still rising at one of those limits. At 300 K its coefficient is under 100 μV/K in size, so the carriers' own conduction of heat would leave a poor thermoelectric.", "The remaining notes are on the crystal's structure and ground state.", "The crystal's relaxation began in space group R3m with 6 atoms in the primitive cell, and ended within 0.03 Å of the higher symmetry of space group R-3m.", "Another structure of this formula, one from Alexandria in space group C2/m, lies 24 meV per atom below the crystal."]}, "run_times": {"this_property": ["r²SCAN+SOC single point with band energies, 4 runs (6 atoms, 196 k-points): from 27 s (bands at 3 k-points) to 63 s (bands at 91 k-points) on 4 vCPUs (Intel Xeon), summing to 2.8 min.", "BoltzTraP2, band interpolation and Boltzmann transport (6 atoms, 7 bands, 132 irreducible k-points): 13 s on 4 vCPUs (Intel Xeon).", "BoltzTraP2, band interpolation and search for valleys (6 atoms, 7 bands, 132 irreducible k-points): 12 s on 4 vCPUs (Intel Xeon).", "Together these used 13 vCPU-minutes."]}}